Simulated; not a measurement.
{"formula": "Tl2SrBr4", "space_group": "C2/m", "property": "orbital make-up of the electronic states", "method": {"name": "r²SCAN+rVV10, with Löwdin's projections of the states", "program": "our DFT code", "known_error": "In our tests on 61 crystals, our DFT code and VASP agreed within 0.05 eV on a centre and 1 point on a share nine times in ten, but another choice of orbitals often changes a share by 10 to 60% of itself, and typically moves a centre by 0.1 eV, or by 0.3 for an early metal's d and 0.7 for a metal's p."}, "notes": ["Our DFT code projects the states on free atoms' orbitals, made orthogonal by Löwdin's method, and our own script averages over energy, so counts and shares are approximate.", "A shell's centre is the mean energy of the middle 80% of its filled states, over all its element's atoms, and its marks are the means around their 10% and 90% points. Its count includes its share of the bonds, so a formally empty shell has one too.", "Energies are from the valence-band top, and states are counted down to −17 eV. A shell may have gaps between its marks, so its centre is a mean and needn't be a level. Weight in a distant band can pull a mark far out, and the centre too.", "The shares of the highest filled and the lowest empty state are means over any states that are degenerate with them. Those within 0.3 eV can differ, since a flatter band nearby can outweigh that state.", "The rest of the states lies in shells that aren't named, such as most elements' outer s, or in no orbital, as between the atoms. Most metals' empty p shells aren't projected on, so their neighbours' counts and shares take in part of that weight.", "The empty d shell of Sr is projected on for the shares, and not for the counts.", "The d shell of Sr is wide enough to take in part of the neighbours' states, so its weight in the filled states can be too high.", "These states are calculated without spin–orbit coupling, which would split Br 4p and Tl 6p.", "The remaining notes are on the crystal's structure and ground state.", "Without spin–orbit coupling, the gap in r²SCAN+rVV10 of a halide of Tl or Pb is typically about 10% too narrow.", "With spin–orbit coupling a gap in r²SCAN+rVV10 is usually too narrow, so it needn't be nearer the real one than the gap without."], "caution": "The crystal's structure or ground state is in some doubt; see the notes after the results.", "values": {"filled_shells": {"Tl 6s": {"electrons_per_atom": 1.9, "centre_eV": -3.28, "lower_mark_eV": -4.5, "upper_mark_eV": -0.3}, "Tl 6p": {"electrons_per_atom": 0.8, "centre_eV": null, "lower_mark_eV": null, "upper_mark_eV": -1.0}, "Br 4p": {"electrons_per_atom": 5.6, "centre_eV": -1.26, "lower_mark_eV": -2.6, "upper_mark_eV": -0.4}}, "shares_within_0.3_eV_of_the_valence_band_top_percent": {"Br 4p": 76, "Tl 6s": 20, "Sr 4d": 1, "Tl 6p": 1, "the rest": 1}, "shares_within_0.3_eV_of_the_conduction_band_bottom_percent": {"Tl 6p": 71, "Sr 4d": 7, "Br 4p": 7, "Tl 6s": 2, "the rest": 13}, "shares_of_the_highest_filled_state_percent": {"Br 4p": 76, "Tl 6s": 23, "the rest": 1}, "shares_of_the_lowest_empty_state_percent": {"Tl 6p": 65, "Sr 4d": 13, "Br 4p": 7, "Tl 6s": 2, "the rest": 13}}, "structure": {"cell": {"a": 12.739, "b": 4.573, "c": 9.113, "beta": 117.08}, "sites": [["Tl", "4i", 0.3488, 0, 0.3424], ["Sr", "2a", 0, 0, 0], ["Br", "4i", 0.0832, 0, 0.3672], ["Br", "4i", 0.3273, 0, 0.9258]], "relaxed_in": "r²SCAN+rVV10", "starting_structure": "a calculated one from the Alexandria database"}, "ground_state": {"method": "r²SCAN+rVV10", "program": "our DFT code", "energy_above_hull_meV_per_atom": 49, "magnetic_order": "none"}, "notes_on_the_results": {"notes": ["Part of Tl 6p lies far down, among the s bands, which pull its lower mark down to −13.5 eV, and can pull its centre too, which comes out at −3.69 eV, so neither is given as a value.", "The remaining notes are on the crystal's structure and ground state.", "The crystal's relaxation moved far from the starting structure."]}, "run_times": {"this_property": ["Our DFT code, r²SCAN+rVV10 single point with density of states, 2 runs (7 atoms, 6×6×6 k-mesh, 13×13×13 k-mesh for the density of states): 25 to 40 s each on 16 vCPUs.", "Of these, the runs added for the analysis of the shells (methods run: r²SCAN+rVV10) used 6.7 vCPU-minutes.", "Of these, the runs added for the analysis of the band edges (methods run: r²SCAN+rVV10) used 11 vCPU-minutes.", "A calculation may also rest on runs that weren't added for it."]}}